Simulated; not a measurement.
{"formula": "Rb2CrF6", "space_group": "Fm-3m", "property": "band gap and magnetic moments under pressure", "method": {"name": "r²SCAN+U (U = 1 eV on Cr), from cells of slightly less and more volume with the shape and atoms relaxed, at 0 K", "program": "our DFT code", "known_error": "In our tests of r²SCAN on nine mostly stiff crystals without moments, the gap's dE/d ln V was on average 1.0 eV from the measured one and its dE/dP 7 meV per GPa, though a soft crystal's error per GPa can be many times that, and those tests say nothing of a magnet's slopes."}, "notes": ["The remaining notes are on the crystal's structure and ground state.", "A real form can lie above another if it is made at high pressure or temperature. DFT can also misrank two forms, as r²SCAN puts rutile above anatase, and hcp Co above bcc.", "In our tests on five chlorides and bromides, the gap in r²SCAN with a U was up to 1.5 eV too narrow. We have tested no fluoride, whose gap may be several eV too narrow.", "r²SCAN+U can choose the wrong magnetic order, or give one to a crystal that really has none."], "caution": "Some of these results are doubtful; see the notes after them.", "structure": {"cell": {"a": 8.49}, "sites": [["Rb", "8c", 0.25, 0.25, 0.25], ["Cr", "4a", 0, 0, 0], ["F", "24e", 0.2153, 0, 0]], "relaxed_in": "r²SCAN+U (U = 1 eV on Cr)", "starting_structure": "a calculated one from the Materials Project"}, "values": {"gap_slope_with_pressure_meV_per_GPa": -12.1, "gap_slope_with_log_volume_eV": 0.25, "least_direct_gap_slope_with_log_volume_eV": 0.17, "log_moment_slope_with_log_volume": 0.01, "hydrostatic_bulk_modulus_GPa": 20.8}, "ground_state": {"method": "r²SCAN+U", "program": "our DFT code", "energy_above_hull_meV_per_atom": 8, "band_gap_eV": 1.25, "magnetic_order": "ferromagnetic", "kind_of_order_is_decided_in_this_method": false}, "repeats": [{"of": "a calculation under pressure", "report": ["This is VASP's calculation of the response to pressure, in r²SCAN+U, after the crystal was relaxed again.", "Under pressure: with 2% less and more volume (steps of 0.02 in ln V), and the shape and atoms relaxed, in the same magnetic order, the pressure changes by +0.44 and −0.38 GPa, which is a bulk modulus of 20.5 GPa.", "The r²SCAN+U gap changes by −5 meV when squeezed and by +5 meV when stretched, so dE/d ln V is 0.26 eV and dE/dP is −12.6 meV per GPa.", "The least direct gap changes by −4 meV when squeezed and by +3 meV when stretched, so its dE/d ln V is 0.18 eV and its dE/dP is −8.5 meV per GPa.", "The integral of the spin density's size, which is 0.24 μB per atom, changes by −0.02% when squeezed and by +0.02% when stretched, so d ln m/d ln V is 0.01. The net moment doesn't change.", "To allow for noise, this repeat takes a kink 1.5 times as large as a first run would. It may leave a strained cell's shape less fully relaxed, and doesn't refine its search for the band edges."], "run_times": {"this_calculation": ["The learned potential PET-OMat, finite-difference Hessian to precondition DFT's relaxation, 4 runs (9 atoms): 7 to 8 s each on 4 vCPUs (Intel Xeon), summing to 30 s."]}}], "notes_on_the_results": {"notes": ["With 2% less and more volume (steps of 0.02 in ln V), and the shape and atoms relaxed, in the same magnetic order, the pressure changes by +0.44 and −0.39 GPa, which is a bulk modulus of 20.8 GPa.", "The r²SCAN+U gap changes by −5 meV when squeezed and by +5 meV when stretched, so dE/d ln V is 0.25 eV and dE/dP is −12.1 meV per GPa.", "The least direct gap changes by −4 meV when squeezed and by +3 meV when stretched, so its dE/d ln V is 0.17 eV and its dE/dP is −8.2 meV per GPa.", "The integral of the spin density's size, which is 0.24 μB per atom, changes by −0.03% when squeezed and by +0.03% when stretched, so d ln m/d ln V is 0.01. The net moment doesn't change.", "A slope of under 1 eV in the volume is within the method's error, so even its sign is unsure.", "The remaining notes are on the crystal's structure and ground state.", "The crystal lies 8 meV per atom above another structure of this formula, one from OQMD in space group P-3m1.", "The magnetic order is undecided, since the lowest states are too close to rank with confidence."]}, "run_times": {"this_property": ["Our DFT code, r²SCAN+U relaxation in a fixed cell, 5 runs (9 atoms, 6×6×6 k-mesh, spin-polarised): from 7 s (1 step) to 16 s (3 steps) on 16 vCPUs, summing to 53 s.", "Our DFT code, r²SCAN+U single point with band energies, 3 runs (9 atoms, 6×6×6 k-mesh, bands at 35 k-points, spin-polarised): 31 to 32 s each on 4 vCPUs (AMD EPYC), summing to 94 s.", "Together these used 20 vCPU-minutes."]}}